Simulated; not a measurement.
{"formula": "Mo3Sb7", "space_group": "Im-3m", "property": "phonon-limited electrical resistivity", "method": {"name": "Harmonic phonons and their coupling to the electrons by linear response in PBEsol, with spin–orbit coupling, and then the Boltzmann equation, whose result our own script scales to the converged plasma energy", "program": "dft", "known_error": "In our tests on 16 heavy metals it gave 0.6 to 1.3 times the measured resistivities, and typically 0.85 times."}, "notes": ["The mesh of phonons stands for a supercell 17 Å wide. The electrons' smearing of 0.4 eV, with which the phonons were calculated, can hide a weak charge-density wave. For the sums over the Fermi surface, the phonons and their coupling were interpolated onto a much denser mesh.", "In our tests on 19 superconductors, which were without spin–orbit coupling, λ in PBEsol missed the value inferred from experiment by a factor of 1.4 on average.", "It's in PBEsol since we don't run r²SCAN's linear response with spin–orbit coupling."], "caution": "Some of these results are doubtful; see the notes after them.", "structure": {"cell": {"a": 9.62}, "sites": [["Mo", "12e", 0.342, 0, 0], ["Sb", "12d", 0.25, 0, 0.5], ["Sb", "16f", 0.1607, 0.1607, 0.1607]], "relaxed_in": "r²SCAN", "starting_structure": "a calculated one from the Materials Project"}, "values": {"resistivity_300K_microohm_cm": 250, "resistivity_rise_300K_percent_per_K": 0.35, "resistivity_77K_microohm_cm": 44, "resistivity_of_8nm_wire_along_best_of_three_axes_300K_microohm_cm": 280, "current_weighted_mean_free_path_300K_nm": 1.2, "drude_lifetime_300K_fs": 4.9, "electronic_thermal_conductivity_by_wiedemann_franz_300K_W_per_m_K": 2.9, "plasma_energy_eV": 2.0, "root_mean_square_fermi_speed_1e6_m_per_s": 0.18, "states_of_both_spins_at_fermi_level_per_eV_per_atom": 0.99, "electron_phonon_coupling_lambda": 0.89, "transport_electron_phonon_coupling": 0.93, "phonon_energy_below_which_half_of_the_transport_coupling_lies_meV": 14, "phonon_energy_below_which_half_of_the_resistivity_at_77K_lies_meV": 13}, "measured": ["Measured: electron–phonon coupling constant 0.57 (polycrystal, by McMillan's formula, McMillan equation).", "Measured: resistivity 160 μΩ cm (cubic Ir3Ge7-type, 295 K, electrical transport)."], "ground_state": {"method": "r²SCAN", "program": "dft", "energy_above_hull_meV_per_atom": 1, "magnetic_order": "none"}, "notes_on_the_results": {"notes": ["The values aren't for the structure given, but for the one to which it relaxes again in PBEsol without spin–orbit coupling, where its volume is 2.5% smaller.", "The density of states is averaged over much less than 0.1 eV, and a mean over that range differs from it.", "In μΩ cm, the resistivity is 1207 times the transport coupling, λ_tr, over the square of the plasma energy in eV, times 0.97 for how fully 300 K excites the phonons, and times 0.92 for the rest: the current favours the states that scatter least, and the bands change within kT of the Fermi level. The rise with temperature and the value at 77 K are by Ziman's formula, which at 77 K lay 10 to 80% above the full Boltzmann equation in our tests.", "The mean free path is so short that a real crystal's resistivity would begin to saturate, below the value given. The wire is a square one along an edge of the cubic cell, whose walls scatter every electron diffusely. Wires in other directions may differ: in our two tests on cubic metals, they gave up to 7% more in NiAl, and about twice as much in ReO₃.", "The mean free path isn't scaled to the converged plasma energy, and its convergence with the mesh for the Fermi surface wasn't checked. With an eighth of the points on the mesh for the Fermi surface, the resistivity comes out within 1%, and the wire's differs by under 1%. The density of states on the mesh for the Fermi surface is 4% above the converged one, so λ is probably about as much too high. The figure that is given for the states at the Fermi level is the converged one, and not the mesh's. The phonons' own mesh wasn't refined."]}, "run_times": {"this_property": ["PBEsol single point, 2 runs (20 atoms): 6 s (3×3×3 k-mesh) and 12 s (6×6×6 k-mesh) on 4 vCPUs (AMD EPYC).", "PBEsol relaxation (20 atoms, 5×5×5 k-mesh, 5 steps): 8 s on 16 vCPUs (AMD EPYC).", "PBEsol+SOC DFPT electron–phonon coupling with its ground state, Boltzmann resistivity and Eliashberg equations (20 atoms, 4×4×4 k-mesh, 2×2×2 q-mesh, 10×10×10 fine k- and q-mesh): 88 min on 60 vCPUs (Intel Xeon).", "Together these used 88 vCPU-hours."]}}